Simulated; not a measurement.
{"formula": "MgZrWO6", "space_group": "P4_2nm", "property": "second-order optical susceptibility", "method": {"name": "r²SCAN perturbation theory to third order, for the electrons at low frequency with the ions held", "program": "The DFT code, with our own scripts for the figures over directions", "known_error": "In our tests on 17 crystals with gaps over 1.5 eV in r²SCAN, a main entry was typically 15% from the one measured with infrared light and at worst 3 times it, in NaNO₂, and small entries were far rougher."}, "notes": ["The response has local fields but no excitons, and keeps r²SCAN's own gap, which is about 2.9 eV on its k-mesh, though a mesh can miss the band edges.", "d is half of χ⁽²⁾, in Voigt's notation with x, y and z along a, b and c. Symmetry, and Kleinman's at low frequency, gives the entries that aren't listed, and all change sign in the inverted crystal.", "A powder's d is Kurtz and Perry's root mean square over orientations, which ignores phase matching. The largest d is a size, without its sign.", "Miller's ratio is the powder's d over the cube of the mean linear susceptibility.", "The values leave out spin–orbit coupling.", "The remaining notes are on the crystal's structure and ground state.", "The gap in r²SCAN is typically 20 to 30% too narrow, by our tests."], "structure": {"cell": {"a": 4.75, "c": 9.275}, "sites": [["Mg", "2a", 0, 0, 0], ["Zr", "2a", 0, 0, 0.3316], ["W", "2a", 0, 0, 0.667], ["O", "4c", 0.1906, 0.1906, 0.5149], ["O", "4c", 0.1908, 0.1908, 0.8217], ["O", "4c", 0.2126, 0.2126, 0.1691]], "relaxed_in": "r²SCAN", "starting_structure": "a calculated one from the Alexandria database"}, "values": {"powder_d_pm_per_V": 2.66, "largest_d_with_pump_and_harmonic_polarised_alike_pm_per_V": 6.54, "light_polarised_for_that_d": "along c", "d_pm_per_V": {"d33": 6.54, "d31": -0.9}, "refractive_indices_for_light_polarised": {"across c": 2.18, "along c": 2.252}, "miller_ratio_pm_per_V": 0.046}, "ground_state": {"method": "r²SCAN", "program": "dft", "energy_above_hull_meV_per_atom": 73, "magnetic_order": "none"}, "run_times": {"this_property": ["r²SCAN DFPT Raman tensors and χ⁽²⁾ with their ground state (18 atoms, 75 k-points, further k-points of its own for the field's response): 76 s on 16 vCPUs (Intel Xeon)."]}}